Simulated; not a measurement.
{"formula": "SrZn13", "space_group": "Fm-3c", "property": "Bader charges", "method": {"name": "r²SCAN, with Bader's analysis of the density", "program": "our DFT code", "known_error": "In our tests on over 100 crystals, our DFT code's and VASP's mean charges of an element differed by 0.01 e in the median, and by about 0.3 e at most, in perchlorates, where our DFT code's match a calculation with all the electrons."}, "notes": ["A Bader charge is not an oxidation state: in a salt it's usually smaller, and in an alloy it also counts how the atoms share the space.", "Our own script averages the atoms' charges, and gives any maximum of the density on a bond between two like atoms of a non-metal or metalloid to those atoms.", "Electrons between the atoms, as in an electride, count as an atom's unless the density has a maximum there."], "values": {"mean_charges_e": {"Sr": 1.39, "Zn": -0.11}, "mean_basin_volumes_Å3": {"Sr": 19.4, "Zn": 15.5}}, "structure": {"cell": {"a": 12.094}, "sites": [["Sr", "8a", 0.25, 0.25, 0.25], ["Zn", "8b", 0, 0, 0], ["Zn", "96i", 0, 0.1198, 0.1791]], "relaxed_in": "r²SCAN", "starting_structure": "a measured one from the Crystallography Open Database"}, "ground_state": {"method": "r²SCAN", "program": "our DFT code", "energy_above_hull_meV_per_atom": 2, "magnetic_order": "none"}, "run_times": {"this_property": ["Our DFT code, r²SCAN single point with Bader charges (28 atoms, 6×6×6 k-mesh): 19 s on 16 vCPUs (AMD EPYC)."]}}